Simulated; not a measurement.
{"property": "core-level binding energies and their shifts (XPS)", "surface": "bare β-Si₃N₄(10-10)", "species": "EtOH (ethanol), adsorbed whole. Its O is bonded to 1 Si of the surface. Within the slab 3 Si–N bonds opened and 3 Si–N bonds formed.", "structure_from": "r²SCAN+rVV10 in our DFT code relaxed it, after a search with a learned potential. It's the lowest structure found in which the adsorbate stays whole, and its reactions, which may lead lower, weren't searched for. In that functional it lies at -2.09 eV from the clean slab and the free adsorbate.", "series": ["Core levels after adsorption of water and the alcohols, ROH, on bare β-Si₃N₄(10-10), changing the group R"], "slab": "The slab was cut from the bulk crystal, with six planes of Si. Its lowest layers are held at the bulk's places, and their cut bonds are capped with H. Its top was annealed with the learned potential PET-MAD-S 1.6, and r²SCAN+rVV10 then chose among several forms. Here its cell has 36 Si, 48 N, 18 H, 2 C and O in all, on 1.32 nm², which makes 0.76 of the added species per nm². This is the cleaved face, on which half of the threefold Si atoms have sunk towards a fourth N. It has states in the gap.", "definition": "A binding energy is the energy that takes one electron out of that atom's core shell, with the other electrons relaxed and the nuclei held, as in the main line of an X-ray photoelectron spectrum (XPS). It counts from the clean face's vacuum level, with the substrate's own lines held where they are on the clean face, as spectra are aligned in practice. A measured spectrum counts from the sample's Fermi level, and so lies several eV lower, so it's the distances between the lines here, the substrate's included, that compare with one. A shift is this line less the other, so that a positive one is a higher binding energy. Its initial-state part is the change in the depth of the shell's Kohn–Sham level without a hole, and its final-state part is the rest, which is negative where the hole is better screened. Satellites, multiplets and vibrations are left out.", "method": "Plane-wave PAW DFT in VASP 6.6.1, in r²SCAN, HSE06 and PBEsol, all on that one structure, with a cutoff of 450 eV, real-space projectors, Gaussian smearing of 0.05 eV, the Γ point, and the Coulomb kernel cut off across the vacuum. The PAW files are Si_GW, N_GW, H, C and O. Each energy is the difference of two self-consistent total energies, with and without the hole (ΔSCF). The hole is spherical and has no spin, and the rest of the core is frozen. The runs have no spin. The electron leaves the slab. Our own classical correction turns the thin slab, with a hole in every cell, into a thick solid with one hole. It treats the hole as a charge in a layered dielectric (after Komsa and Pasquarello, Phys. Rev. Lett. 110, 095505, 2013), whose permittivity is the slab's own answer to a field in r²SCAN. With a hole the bands' fillings are held, with few or no empty bands, so VASP's warnings of too few bands and of their order are expected. The energy is minimised until a step gains under 3 meV, or for at most 16 steps (twice, if those still gain over 30), in PBEsol from the ground state's orbitals, and then in each other functional from the last one's. That aims at the state which grows out of the ground state, though where the hole pulls an empty level down, electrons can drift into it. Charges are Bader's, from critic2, and count the hole's own. They're only a rough guide to a shift, since a hole makes its atom's basin swell, and the border between two atoms of one element moves easily. So a species' gain of Bader electrons overstates what the hole draws from the slab, most of all where its atom is bonded to the surface. A bond here is a distance within about 0.4 Å of the sum of two covalent radii.", "scale": "The calculation gives only differences, so each functional is made to match one measured line of each element, which no shift depends on: O 1s at 539.9 eV in H2O gas (as given by Ozaki et al., 2016); C 1s at 290.84 eV in CH4 gas (as given by Wang and Chong, 2025); Si 2p3/2 at 107.1 eV in SiH4 gas (our estimate from the 107.3 eV that Ozaki et al., 2016 give for Si 2p, which we take for the doublet's centre); N 1s at 405.52 eV in NH3 gas (as given by Jana and Herbert, 2023).", "known_errors": "Our lab check was on OH, water and small molecules on oxides, half of them on TiO₂. r²SCAN missed 14 measured shifts between two lines of one element in one sample by 0.30 eV on average, or 11% of their mean size (HSE06 by 0.31 eV and PBEsol by 0.29 eV), and by 1.1 at most, and had the right sign in 14 of the 14 of 0.2 eV or more. It missed 4 distances between lines of unlike elements by 0.34 eV on average, or 0.16% (HSE06 by 0.26 eV and PBEsol by 0.53 eV), and by 0.5 at most. That met our own marks. It had no case like this one, with such a species on this sort of substrate, so these values' errors may be larger. On the molecules by which we chose the PAW files, r²SCAN's shifts differed on average from those of all-electron PySCF, whose whole core relaxes, by 0.03 eV for O (2%; 8 molecules; 0.05 eV in the final-state part alone), 0.05 eV for C (1%; 10 molecules; 0.03 eV in the final-state part alone), 0.18 eV for Si (7%; 6 molecules; 0.11 eV in the final-state part alone) and 0.04 eV for N (1%; 8 molecules; 0.02 eV in the final-state part alone). In tests on a few insulators and semiconductors, a line moved by 0.03 eV on average and 0.16 at most with the holes twice as far apart, at the same coverage (21 holes, in PBEsol); by 0.03 eV on average and 0.10 at most with a thicker slab (9 holes, in PBEsol); by 0.01 eV on average and 0.08 at most with a finer k-mesh (15 holes, in PBEsol); by 0.03 eV on average and 0.13 at most with a cutoff of 600 eV and exact projectors (9 holes, in r²SCAN). Between our thin slabs of one compound, the distance of the substrate's own lines from each other varies by up to about 0.4 eV (0.7 in SrTiO₃). No shift of a surface species from a free molecule was checked against measurements, and such a one also has the error of the face's vacuum level. The lines are for this coverage, and include the field of the species in the other cells. In three PBEsol tests outside metals, a quarter of the coverage moved a line by 0.14 to 0.37 eV, or 14 to 27% of the species' change to the vacuum level. A line also depends on its structure: bonds 0.02 Å shorter moved one molecule's Hf 4f by 0.22 eV.", "not_calculated": "The lines of 1 further sort of atom in or beside the species.", "substrate": {"about": "Its own lines are of a hole on one atom near the clean slab's middle, which is only 2 Å under its outermost atoms, moved by their initial-state shifts to the mean of that element's atoms there.", "binding_energy_eV": {"Si 2p3/2": {"r²SCAN": 107.39, "HSE06": 107.44, "PBEsol": 107.27}, "N 1s": {"r²SCAN": 403.51, "HSE06": 403.59, "PBEsol": 403.66}}, "standard_deviation_of_those_atoms'_levels_in_r²SCAN_eV": {"Si": 0.34, "N": 0.62}, "electronic_permittivity_in_the_slab's_middle_in_r²SCAN": 4.0, "change_of_the_vacuum_level_from_the_clean_face's_in_r²SCAN_eV": -1.39}, "lines": [{"line": "O 1s", "atom": "O1", "which_is": "O in EtOH, bonded to H and C, and to Si of the surface", "atoms_like_it_with_itself": 1, "bond_lengths_ang": {"H": [0.97], "C": [1.51], "surface Si": [1.8]}, "height_over_the_clean_face's_outermost_heavy_atom_ang": 2.0, "binding_energy_eV": {"r²SCAN": 541.76, "HSE06": 541.78, "PBEsol": 541.7}, "shifts": [{"from": "free EtOH's O bonded to H and C", "eV": {"r²SCAN": 2.99, "HSE06": 3.02, "PBEsol": 2.87}, "initial-state_part_in_r²SCAN_eV": 4.72, "final-state_part_in_r²SCAN_eV": -1.73}], "in_r²SCAN": {"bader_charge_without_and_with_the_hole_e": [-1.38, -0.87], "species'_gain_of_bader_electrons_with_the_hole": 0.16, "correction_for_the_hole's_images_already_included_eV": 2.28}}, {"line": "C 1s", "atom": "C2", "which_is": "C in EtOH, bonded to 2 H, C and O", "atoms_like_it_with_itself": 1, "bond_lengths_ang": {"H": [1.09, 1.09], "C": [1.5], "O": [1.51]}, "height_over_the_clean_face's_outermost_heavy_atom_ang": 3.0, "doubt": "Its energy was slow to settle, probably as electrons drifted into a level that the hole pulls down. So every functional's value may include some or all of that transfer, and a measured line may be split, or lie higher. ", "binding_energy_eV": {"r²SCAN": 293.95, "HSE06": 294.1, "PBEsol": 293.84}, "shifts": [{"from": "free EtOH's C bonded to 2 H, O and C", "eV": {"r²SCAN": 1.61, "HSE06": 1.72, "PBEsol": 1.48}, "initial-state_part_in_r²SCAN_eV": 2.86, "final-state_part_in_r²SCAN_eV": -1.25}], "in_r²SCAN": {"bader_charge_without_and_with_the_hole_e": [0.36, -0.62], "species'_gain_of_bader_electrons_with_the_hole": 0.19, "correction_for_the_hole's_images_already_included_eV": 2.4}}, {"line": "C 1s", "atom": "C3", "which_is": "C in EtOH, bonded to 3 H and C", "atoms_like_it_with_itself": 1, "bond_lengths_ang": {"H": [1.09, 1.09, 1.09], "C": [1.5]}, "height_over_the_clean_face's_outermost_heavy_atom_ang": 2.8, "binding_energy_eV": {"r²SCAN": 291.3, "HSE06": 291.31, "PBEsol": 291.26}, "shifts": [{"from": "free EtOH's C bonded to 3 H and C", "eV": {"r²SCAN": 0.57, "HSE06": 0.56, "PBEsol": 0.49}, "initial-state_part_in_r²SCAN_eV": 1.72, "final-state_part_in_r²SCAN_eV": -1.15}], "in_r²SCAN": {"bader_charge_without_and_with_the_hole_e": [0.0, -1.09], "species'_gain_of_bader_electrons_with_the_hole": 0.1, "correction_for_the_hole's_images_already_included_eV": 2.42}}, {"line": "Si 2p3/2", "atom": "Si4", "which_is": "surface Si bonded to 3 N, and to O of the species", "atoms_like_it_with_itself": 1, "bond_lengths_ang": {"N": [1.66, 1.68, 1.68], "species O": [1.8]}, "height_over_the_clean_face's_outermost_heavy_atom_ang": 0.3, "binding_energy_eV": {"r²SCAN": 108.39, "HSE06": 108.47, "PBEsol": 108.24}, "shifts": [{"from": "the substrate's own line", "eV": {"r²SCAN": 1.0, "HSE06": 1.03, "PBEsol": 0.97}, "initial-state_part_in_r²SCAN_eV": 0.78, "final-state_part_in_r²SCAN_eV": 0.22}], "in_r²SCAN": {"bader_charge_without_and_with_the_hole_e": [3.11, 3.14], "correction_for_the_hole's_images_already_included_eV": 1.98}}, {"line": "N 1s", "atom": "N5", "which_is": "surface N bonded to 4 Si", "atoms_like_it_with_itself": 3, "bond_lengths_ang": {"Si": [1.84, 1.85, 1.86, 2.09]}, "height_over_the_clean_face's_outermost_heavy_atom_ang": -1.9, "binding_energy_eV": {"r²SCAN": 404.13, "HSE06": 404.25, "PBEsol": 404.23}, "shifts": [{"from": "the substrate's own line", "eV": {"r²SCAN": 0.61, "HSE06": 0.66, "PBEsol": 0.57}, "initial-state_part_in_r²SCAN_eV": 1.05, "final-state_part_in_r²SCAN_eV": -0.44}], "in_r²SCAN": {"bader_charge_without_and_with_the_hole_e": [-2.3, -1.75], "range_of_the_like_atoms'_initial-state_shifts_from_this_one_eV": [-0.05, 0.05], "correction_for_the_hole's_images_already_included_eV": 1.84}}, {"line": "N 1s", "atom": "N6", "which_is": "surface N bonded to 3 Si", "atoms_like_it_with_itself": 3, "bond_lengths_ang": {"Si": [1.75, 1.77, 1.77]}, "height_over_the_clean_face's_outermost_heavy_atom_ang": -2.0, "binding_energy_eV": {"r²SCAN": 403.23, "HSE06": 403.32, "PBEsol": 403.37}, "shifts": [{"from": "the substrate's own line", "eV": {"r²SCAN": -0.28, "HSE06": -0.26, "PBEsol": -0.29}, "initial-state_part_in_r²SCAN_eV": -0.11, "final-state_part_in_r²SCAN_eV": -0.17}], "in_r²SCAN": {"bader_charge_without_and_with_the_hole_e": [-2.32, -1.75], "range_of_the_like_atoms'_initial-state_shifts_from_this_one_eV": [-0.31, 0.01], "correction_for_the_hole's_images_already_included_eV": 1.82}}, {"line": "Si 2p3/2", "atom": "Si7", "which_is": "surface Si bonded to 4 N", "atoms_like_it_with_itself": 3, "bond_lengths_ang": {"N": [1.68, 1.69, 1.71, 2.09]}, "height_over_the_clean_face's_outermost_heavy_atom_ang": -0.6, "binding_energy_eV": {"r²SCAN": 108.29, "HSE06": 108.43, "PBEsol": 108.13}, "shifts": [{"from": "the substrate's own line", "eV": {"r²SCAN": 0.9, "HSE06": 0.99, "PBEsol": 0.86}, "initial-state_part_in_r²SCAN_eV": 0.99, "final-state_part_in_r²SCAN_eV": -0.09}], "in_r²SCAN": {"bader_charge_without_and_with_the_hole_e": [2.98, 2.77], "range_of_the_like_atoms'_initial-state_shifts_from_this_one_eV": [-0.03, 0.15], "correction_for_the_hole's_images_already_included_eV": 1.9}}], "agreement_of_the_functionals": {"shifts_whose_sign_they_agree_on": 7, "shifts_whose_sign_they_disagree_on": 0, "their_mean_span": "0.11 eV, or 10% of the shifts' mean size"}, "clean_face's_top_atoms'_binding_energies_in_r²SCAN_eV": ["N bonded to 2 Si, 0.0 Å deep: 400.91", "Si bonded to 3 N, 0.1 Å deep: 108.28", "N bonded to 3 Si, 0.4 Å deep: 403.96", "Si bonded to 4 N, 0.7 Å deep: 106.92", "Si bonded to 4 N, 0.6 Å deep: 108.38", "N bonded to 4 Si, 1.9 Å deep: 404.13"], "structure": {"about": "In Å, with z along the outward normal. The atoms with lines are numbered, and the rest of the species and the slab's nearest atoms follow.", "cell_ang": [[11.558, 0.0, 0.0], [-1.572, 11.451, 0.0], [0.0, 0.0, 21.0]], "atoms": ["O1 0.00 0.00 0.00", "C2 1.09 0.38 0.97", "C3 1.42 1.83 0.80", "Si4 0.17 0.24 -1.78", "N5 3.57 -0.29 -3.94", "N6 -2.81 5.64 -4.05", "Si7 2.49 -1.49 -2.61", "H 0.53 2.46 0.91", "H 1.90 2.05 -0.15", "H 2.13 2.10 1.59", "H 1.93 -0.27 0.75", "H 0.66 0.14 1.94", "H -0.41 -0.85 0.21", "N -0.86 -0.93 -2.38", "N 1.39 -2.76 -2.54", "N -0.33 1.81 -2.07", "N 1.80 -0.05 -2.07", "N 4.03 -1.98 -2.06", "Si -2.97 5.49 -5.78", "Si -3.68 6.78 -3.01", "Si -1.57 4.93 -3.01", "Si 3.60 -0.23 -5.78", "Si 5.06 -0.86 -3.01", "Si 2.77 1.11 -3.02", "N 3.66 2.04 -2.04", "N 1.49 3.94 -2.04", "N -2.55 3.76 -2.06", "N -4.72 5.65 -2.05", "N -1.92 6.69 -6.46", "N -2.42 3.91 -6.23", "N 4.14 -1.82 -6.23", "Si -4.17 4.09 -2.13", "N -4.61 5.82 -6.23", "N 1.95 0.09 -6.23", "N -5.18 7.35 -3.94", "N 5.94 -1.99 -4.05", "N -0.80 3.53 -3.94"]}, "run_times": ["the ground state of a slab in VASP, in PBEsol and then r²SCAN and then HSE06, with its answer to a field (105 atoms): 812 s on 16 vCPUs (Intel Xeon).", "a core hole of a slab in VASP, in PBEsol and then r²SCAN and then HSE06, 7 runs (105 atoms): 330 to 518 s each on 16 vCPUs (AMD EPYC, Intel Xeon)."]}